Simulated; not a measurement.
{"material": "amorphous Zr₆₄Ta₃₆ oxide", "nominal_atomic_percent": {"O": 68.55, "Ta": 11.32, "Zr": 20.13}, "how_its_cells_were_made": "The learned potential PET-MAD-S 1.6 cooled 6 melts of about 101 atoms (starting temperature 4200 to 4500 K) at 93 to 98 K/ps, with its pressure corrected to DFT's, to 45% of their starting temperature, and then to 300 K in a few ps. VASP, in r²SCAN+rVV10 without spin, then relaxed each glass's atoms and volume at 0 K. Springs kept the hot anions from pairing. So fast a quench leaves more disorder than a real glass has, and the composition may really crystallise or unmix.", "cell": "Number 3 of 6. One cell's values scatter about the glass's.", "atoms_in_the_cell": {"O": 67, "Ta": 10, "Zr": 21}, "structure": {"method": "A learned potential's quench, last relaxed in r²SCAN+rVV10 by our DFT code.", "cubic_cell_side_angstrom": 10.635, "positions_angstrom": {"O": [[2.2, 8.62, 5.93], [4.4, 1.19, 9.51], [6.52, 8.79, 2.43], [9.58, 6.54, 2.34], [0.15, 3.26, 6.65], [10.48, 1.71, 0.25], [4.27, 0.33, 1.31], [5.82, 9.51, 4.78], [2.51, 5.25, 1.56], [7.87, 4.55, 1.49], [1.77, 3.5, 4.14], [8.64, 1.43, 1.94], [0.0, 7.55, 5.3], [9.62, 10.26, 9.34], [10.34, 1.49, 4.35], [1.89, 1.82, 2.12], [4.69, 2.29, 3.38], [3.02, 1.53, 6.95], [3.1, 8.77, 10.55], [0.73, 9.83, 3.62], [5.02, 4.12, 6.24], [6.93, 2.5, 0.28], [3.26, 3.01, 0.42], [7.04, 10.1, 0.38], [1.42, 2.71, 9.01], [9.67, 5.04, 4.96], [6.09, 2.54, 8.13], [9.59, 7.85, 9.62], [7.57, 7.09, 0.35], [1.5, 7.4, 2.9], [2.97, 6.31, 9.97], [8.15, 7.42, 4.3], [4.73, 6.92, 1.08], [3.72, 6.83, 7.13], [9.51, 9.36, 1.62], [0.88, 7.32, 0.44], [1.69, 0.11, 9.1], [3.61, 8.63, 2.31], [6.48, 6.14, 2.9], [3.6, 4.0, 8.68], [5.58, 8.45, 9.68], [5.9, 5.1, 9.83], [8.78, 9.24, 6.47], [1.65, 8.29, 8.31], [9.82, 3.65, 2.86], [0.11, 4.51, 0.35], [6.5, 0.73, 3.03], [5.24, 4.05, 1.51], [3.99, 4.91, 3.9], [3.28, 0.04, 4.53], [8.08, 4.57, 6.92], [7.21, 3.56, 4.15], [6.8, 10.44, 8.28], [8.21, 1.53, 6.15], [0.24, 0.35, 6.81], [9.93, 6.38, 7.39], [6.26, 6.52, 5.63], [9.16, 2.74, 8.84], [5.55, 1.32, 5.97], [1.05, 5.11, 8.3], [8.85, 5.01, 9.56], [1.26, 10.24, 0.96], [8.76, 9.99, 3.93], [4.23, 7.39, 4.42], [4.11, 9.75, 7.73], [2.34, 5.22, 6.01], [7.34, 7.55, 7.95]], "Ta": [[2.66, 7.17, 1.27], [7.89, 10.26, 2.05], [0.0, 3.4, 4.53], [5.28, 0.7, 7.91], [9.31, 0.19, 5.61], [6.09, 7.71, 4.07], [5.03, 0.59, 4.34], [9.72, 4.5, 7.93], [6.25, 5.83, 0.88], [4.26, 5.7, 5.57]], "Zr": [[5.17, 3.23, 9.95], [0.6, 9.07, 9.99], [10.08, 8.16, 3.49], [6.57, 2.72, 2.36], [2.49, 8.84, 3.96], [2.72, 0.95, 0.29], [0.19, 0.8, 2.24], [1.3, 6.86, 6.81], [7.75, 8.85, 9.34], [8.38, 5.25, 3.43], [5.08, 9.19, 0.88], [2.0, 4.49, 10.16], [3.21, 3.58, 2.61], [2.23, 10.28, 7.09], [6.8, 3.19, 6.27], [2.36, 3.41, 7.27], [9.62, 6.35, 0.31], [10.55, 1.3, 8.74], [8.39, 7.2, 6.38], [9.04, 3.12, 0.29], [3.87, 7.8, 8.84]]}}, "density": {"method": "The volume that VASP's r²SCAN+rVV10 gave after the learned potential's quench.", "known_error": "It was 4% from the measured density (root mean square) in 45 oxide glasses and dense films.", "g_per_cm3": 6.62}, "thermal_conductivity": {"method": "Calculated by the harmonic theory of Allen and Feldman, in r²SCAN+rVV10 without spin, by our plane-wave PAW DFT code. That relaxed the cell's atoms again at its volume, to 0.003 eV/Å, and found its force constants by perturbation theory, at 500 eV and Γ. They were interpolated to 4×4×4 wavevectors, with the long-ranged forces of the Born charges. A mode's diffusivity sums its couplings to the others by the heat flux, and we gave that sum's delta function a Gaussian's standard deviation of 1.2 meV, which is four spacings of the lower half of the modes. The modes have Bose–Einstein statistics, and the structure is frozen at every temperature. Anharmonicity, the long free paths of sound waves, any electrons' heat and a film's interfaces are left out.", "known_error": "It usually reads low, and it failed its check on films. For about 55 bulk oxide glasses at room temperature, it gave a median 0.8 of the measured value, and 0.65 to 1.1 for eight in ten. About a quarter of those were measured as diffusivities, which we multiplied by our own heat capacities. For 19 oxide and nitride films the median was 0.8 too, but that range was 0.5 to 1.6, and it predicted the changes between one laboratory's films no better than assuming none. In–Zn and In–Ga–Zn oxides read 0.45 to 0.75, and no oxide of Hf or Zr could be checked. Other temperatures are nearly unchecked, and the cold values can be much lower still, as Si₃N₄'s was at 100 K.", "at_300_k_w_per_m_k": 0.945, "along_x_y_and_z_at_300_k_w_per_m_k": [0.936, 0.975, 0.924], "by_temperature_w_per_m_k": {"100 K": 0.451, "150 K": 0.639, "200 K": 0.776, "250 K": 0.875, "300 K": 0.945, "400 K": 1.03, "500 K": 1.08, "600 K": 1.11}}, "dielectric_response": {"method": "Perturbation theory in r²SCAN+rVV10 by our DFT code, on a shifted 2×2×2 mesh, with the ions' part from the harmonic modes at Γ. One soft mode can dominate that part in a cell.", "known_error": "These weren't themselves checked against measurements. In 356 oxide cells both constants were a median 2% above those of a method in VASP, whose static constant erred by about 25% against measured oxides. That one was 1.6 to 1.8 times too high for five of nine films with much La or Zr, and only 0.4 to 0.6 of the four highest measured constants, those of Nb₂O₅, SrTa₂O₆, LaLuO₃ and a bismuth borate.", "electronic_dielectric_constant": 4.8, "static_dielectric_constant": 26.5, "mean_born_charges_e": {"O": -2.59, "Ta": 6.12, "Zr": 5.36}}, "run_times": ["r²SCAN+rVV10 relaxation, perturbation theory with a field and Allen–Feldman sums in our DFT code (98 atoms): 567 s on 16 vCPUs (AMD EPYC)."]}